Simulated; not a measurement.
{"formula": "WO(PO4)", "space_group": "P2_12_12_1", "property": "refractive index and optical absorption", "method": {"name": "r²SCAN+U by independent particles, moved to HSE06's gap, without excitons, local fields, phonons or spin–orbit coupling", "program": "dft", "known_error": "We have no test on magnets, and in our tests on 54 other crystals with direct gaps over 1.2 eV, it missed the refractive index measured below the gap by 3% on average."}, "notes": ["Those differ slightly, which adds to the error of any difference between the runs, and can by itself fail a check.", "In a magnet one shift for all transitions is crude, and those within an ion's own shell, which colour many such crystals, are missing. If p, d or f levels of W form a band edge, spin–orbit coupling mixes them, which can brighten a weak or forbidden transition, though not one that parity forbids.", "Spin–orbit coupling, which is left out, may change the gap and this spectrum.", "The onsets share the error of HSE06's gap. In our one test on a magnet of a 4d or 5d metal HSE06's gap was about 2 eV wider than the measured one, and in 44 magnetic insulators of 3d metals it missed by 0.7 eV on average.", "Coordinates of k are in the reciprocal axes of the conventional cell.", "The remaining notes are on the crystal's structure and ground state.", "The gap in r²SCAN+U may be too narrow, but a U on Mo or W can also open a gap in a crystal that is really a metal.", "The magnetic orders were compared without spin–orbit coupling, which is strong on W, and can change which is lowest.", "r²SCAN+U can choose the wrong magnetic order, or give one to a crystal that really has none.", "A U can give moments to a compound with one d electron that really has none, as it does the metal SrVO₃, and VO₂, whose ions really pair.", "With a U, an order of the d orbitals can distort a crystal far more than it really does."], "caution": "Some of these results are doubtful; see the notes after them.", "structure": {"cell": {"a": 5.197, "b": 6.65, "c": 11.21}, "sites": [["W", "4a", 0.2484, 0.079, 0.0636], ["P", "4a", 0.2343, 0.7201, 0.8433], ["O", "4a", 0.0166, 0.2753, 0.9841], ["O", "4a", 0.0332, 0.1245, 0.6482], ["O", "4a", 0.0648, 0.429, 0.3914], ["O", "4a", 0.2014, 0.2384, 0.2133], ["O", "4a", 0.2457, 0.915, 0.914]], "relaxed_in": "r²SCAN+U (U = 3 eV on W)", "starting_structure": "a calculated one from the Materials Project"}, "values": {"refractive_index_at_long_wavelengths": 2.05, "electronic_permittivity": 4.22, "refractive_index_at_589_nm": 2.63, "refractive_index_at_589_nm_by_polarisation": {"along a": 2.94, "along b": 2.75, "along c": 2.13}, "birefringence_at_long_wavelengths": 0.258, "birefringence_at_589_nm": 0.813, "abbe_number": null, "onset_of_direct_absorption_at_1_per_μm_eV": 2.07, "onset_above_band_gap_eV": 1.16, "onset_of_direct_absorption_at_10_per_μm_eV": 2.24, "direct_absorption_at_589_nm_per_μm": 2.2, "efficiency_of_an_ideal_solar_cell_0.5_μm_thick_by_direct_absorption_percent": 12.2}, "ground_state": {"method": "r²SCAN+U", "program": "dft", "energy_above_hull_meV_per_atom": 0, "magnetic_order": "ferromagnetic"}, "notes_on_the_results": {"notes": ["Every transition is moved down by 0.12 eV, which makes the least direct gap 0.94 eV, as in HSE06. The band gap in HSE06 is 0.91 eV, and without phonons nothing is absorbed between the two.", "The transition across r²SCAN+U's least direct gap, at the zone-boundary point k = (0, 0.5, 0), is forbidden or nearly so: its Kane energy 2|p|²/m is under 0.01 eV. The first transition at that point whose mean Kane energy is 1 eV or more lies 1.34 eV higher.", "Direct absorption that is under 1 per μm, but can still matter in a thick piece, begins at the least direct gap of 0.94 eV.", "The polarisations' onsets lie close together: their spread, from where one reaches 1 per μm to where all do, is 0.07 eV.", "Up to 8 eV, the mean ε₂, smoothed, has peaks of 4.7 at 2.4 eV, 1.2 at 3.8 eV, 4.1 at 5.1 eV and 3.1 at 6.1 eV.", "Light of 589 nm lies above the direct gap, so the index there is the real part of a complex one, which we haven't tested and which can change fast with the wavelength. The mean index doesn't rise from 656 nm to 486, where it is 2.32 and 1.73, so it has no Abbe number.", "Sunlight (AM1.5G) offers 52.1 mA/cm² above the band gap of 0.91 eV, of which a film 500 nm thick on a mirror, with no reflection at its front, absorbs 22.2. With only the radiative loss of a perfect absorber with that gap, a film's efficiency would be 12.2%.", "HSE06 can hold up moments and open a false gap in a compound of a 4d or 5d metal that is really a metal, as many ruthenates and molybdates are.", "The remaining notes are on the crystal's structure and ground state.", "The crystal's relaxation began in space group Pnma with 28 atoms in the primitive cell, and didn't keep that symmetry."]}, "run_times": {"this_property": ["HSE06 single point with band energies (28 atoms, 16 k-points, bands at 5 k-points, spin-polarised): 1.8 min on 16 vCPUs (AMD EPYC).", "PBEsol+U single point, 2 runs (28 atoms, 6 k-points, spin-polarised): 12 to 17 s each on 4 vCPUs (AMD EPYC).", "PBEsol+U search for the lowest filling of the orbitals (28 atoms, 6 k-points, spin-polarised, light settings): 1.9 min on 4 vCPUs (AMD EPYC).", "HSE06 single point with band energies (28 atoms, 16 k-points, bands at 5 k-points, spin-polarised): 7.8 min on 16 vCPUs (AMD EPYC).", "r²SCAN+U single point with independent-particle optics, 2 runs (28 atoms, 144 k-points, spin-polarised): 2.2 min (1 k-point for the optics, 56 empty bands) and 34 min (104 empty bands) on 16 vCPUs (AMD EPYC).", "Together these used 12 vCPU-hours."]}}